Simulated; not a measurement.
{"formula": "BaMg(CO3)2", "space_group": "R-3c", "property": "band gap", "method": {"name": "HSE06, without phonons or spin–orbit coupling, but for the values that name the coupling", "program": "dft"}, "structure": {"cell": {"a": 5.025, "c": 33.491}, "sites": [["Ba", "6a", 0, 0, 0.25], ["Mg", "6b", 0, 0, 0], ["C", "12c", 0, 0, 0.1306], ["O", "36f", 0.0418, 0.482, 0.2962]], "relaxed_in": "r²SCAN", "starting_structure": "a calculated one from the Materials Project"}, "values": {"band_gap_eV": 6.28, "gap_type": "direct", "valence_top_at": "Γ", "conduction_bottom_at": "Γ", "least_direct_gap_eV": 6.28, "band_gap_with_spin_orbit_eV": 6.29}, "ground_state": {"method": "r²SCAN", "program": "dft", "energy_above_hull_meV_per_atom": 1, "band_gap_eV": 4.98, "magnetic_order": "none"}, "notes_on_the_results": {"notes": ["The gap with spin–orbit coupling is HSE06's, plus the 0.01 eV that the coupling adds to the gap in r²SCAN on this structure."], "on_the_method": {"known_error": "In our tests on 19 crystals other than halides to which it gave over 6 eV, HSE06 missed the measured gap, mostly an edge of absorption, by 0.65 eV on average, and was usually too narrow."}}, "run_times": {"this_property": ["HSE06 single point (20 atoms, 25 k-points): 11 s on 16 vCPUs (AMD EPYC).", "r²SCAN+SOC single point with band energies (20 atoms, 49 k-points, with a search for the band edges over many further k-points): 17 s on 16 vCPUs (AMD EPYC).", "Together these used 7.5 vCPU-minutes.", "Of these, the runs added for a study of the band edges with spin–orbit coupling (methods run: r²SCAN+SOC) used 4.5 vCPU-minutes.", "A calculation may also rest on runs that weren't added for it."]}}